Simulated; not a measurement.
{"property": "migration barrier of a dopant or an impurity", "host": "InGaZnO4", "host_structure": "ordered crystalline", "guest": "Be", "defect": "interstitial Be", "charge": 2, "unpaired_electrons": 0, "choice_of_charge": "Only this charge was tried. It needn't be the stable one at a given Fermi level.", "definition": "The highest point of the lowest path that was found on which the guest can travel without end in at least one direction, counted from the defect's lowest form (a form is a relaxed local minimum), at a fixed charge and spin. As for diffusion in equilibrium, the path needn't pass through that form, though a guest that starts there has to get out of it first. The guest may take a host atom's site while that atom stays beside it (within 3.3 Å for the lowest form, unless the path has a lower one, and about 4.6 Å on the way, or 0.3 Å more in the larger cell). It leaves out the energy to form the defect, and any trapping at others.", "method": "Plane-wave PAW DFT in our DFT code, on the host's r²SCAN lattice, with the supercell fixed and all atoms free. Forms were relaxed from many starts and joined by climbing-image elastic bands, in r²SCAN at 420 eV, in 84 sites with one mean-value k-point. The search then went on from its low forms and hops in 252 sites with one mean-value k-point. In all it took 123 relaxations and 96 bands in r²SCAN. r²SCAN's barrier is from single points on the deciding structures, at 520 eV with 2×2×2 k-points. HSE06's adds to each of those the change from r²SCAN to HSE06 in the 84-site cell, where both relaxed the forms and the bands. HSE06 had no search of its own. The barrier has no spin polarisation. Single points at 420 eV, with the searches' k-points, then tested the lowest form and the highest saddle against r²SCAN's triplet and, if that lay under 2.5 eV above, against a start with opposite spins. Warnings about magnetism can come from those. A charged cell has a uniform background, and no correction, which would nearly cancel in a barrier. There is no zero-point, thermal, spin–orbit or added dispersion term.", "known_errors": "Against measured barriers of interstitials, r²SCAN missed 13 in covalent semiconductors, mostly silicon, by 0.11 eV on average (at worst 0.75 too low); 5 of H, Li and He in TiO₂, SnO₂ and In₂O₃ by 0.42 eV on average (at worst 1.15 too low); and 10 loosely measured ones, most in nitrides, by 0.43 eV on average (at worst 1.15 too low). HSE06 did about as well. None was of a halogen or in HfO₂, ZrO₂ or Al₂O₃, and a measured barrier can include trapping or be along a harder direction. The search can miss a lower form or path. A second one, with other random starts and twice the effort, moved 3 of 97 barriers by over 0.1 eV. VASP, on the same structures, came within 0.02 eV of 18 r²SCAN barriers of closed-shell defects in hosts with a gap, on average, and 0.11 at worst.", "migration_barrier_eV": {"r2SCAN": 1.14, "HSE06": 1.09}, "r2SCAN_barrier_is_for_travel": "along [0 1 0]", "directions": {"about": "These are r²SCAN's as relaxed, and those by extent count from form A. Directions and planes are in the conventional cell, and stand for their equivalents, which together may span more dimensions than one path does. All but the lowest had a lighter search, and so are upper bounds.", "r2SCAN_barriers_by_extent_of_travel_eV": {"along [0 1 0]": 1.14, "within the (0 0 1) plane": 1.38, "in all three dimensions": 3.56}}, "path": {"about": "Structures and energies here are r²SCAN's as relaxed, before the final single points, and energies count from form A. A letter stands for all of a form's copies by symmetry, and a hop may be taken either way. Up to five of the lowest forms are listed, with those on the path. Other atoms than those named may lie well off their sites.", "forms": {"A": {"r2SCAN_energy_eV": 0.0, "is": "Be between the sites. Nearest to the guest are 4 O at 1.58 to 1.71 Å."}, "B": {"r2SCAN_energy_eV": 0.02, "is": "Be between the sites. Nearest to the guest are 4 O at 1.59 to 1.68 Å."}, "C": {"r2SCAN_energy_eV": 1.0, "is": "Be 0.7 Å from a site of Zn, with a displaced Zn atom 2.4 Å from it. Nearest to the guest are 3 O at 1.59 to 1.67 Å and 1 O at 1.87 Å."}, "D": {"r2SCAN_energy_eV": 1.01, "is": "Be between the sites. Nearest to the guest are 4 O at 1.62 to 1.81 Å."}, "E": {"r2SCAN_energy_eV": 1.05, "is": "Be between the sites. Nearest to the guest are 3 O at 1.58 to 1.61 Å."}}, "hops": [{"hop": 1, "between": ["A", "D"], "largest_moves": "Be by 2.0 Å", "r2SCAN_energies_along_it_eV": [0.0, 0.24, 0.63, 1.0, 1.14, 1.05, 1.01], "is_the_highest": true}], "a_sequence_of_hops_that_repeats": [1, 1], "at_the_highest_saddle": "Nearest to the guest are 3 O at 1.60 to 1.65 Å."}, "r2SCAN_as_relaxed_by_sites_in_the_supercell_eV": {"84": 1.2, "252": 1.14, "84, for the larger cell's form and saddle": 1.2}, "structures": {"about": "The cells are the host's r²SCAN ones. The atoms are those within 4.5 Å of the guest, in Å from it, as r²SCAN relaxed them. The saddle needn't lie beside the lowest form.", "space_group": "P2/m (10)", "conventional_cell_ang": [[5.758, 0.0, 0.0], [0.0, 3.296, 0.0], [-2.003, 0.0, 8.598]], "supercell_ang": [[7.76, 9.887, -8.598], [7.76, -9.887, -8.598], [-9.513, 9.887, -8.598]], "lowest_form": ["Be 0.00 0.00 0.00", "O 0.05 0.00 -1.58", "O -0.81 -1.36 0.57", "O -0.81 1.36 0.57", "O 1.66 0.00 0.42", "In -0.07 0.00 2.40", "Zn -1.00 1.73 -1.55", "Zn -1.00 -1.73 -1.55", "Ga 1.97 0.00 -1.61", "O 1.03 -1.76 2.66", "O 1.03 1.76 2.66", "O -2.14 0.00 2.75", "In 0.01 -3.27 1.51", "In 0.01 3.27 1.51", "In 2.84 -1.64 1.52", "In 2.84 1.64 1.52", "In -2.89 -1.62 1.49", "In -2.89 1.63 1.49", "O 2.84 -1.64 -1.71", "O 2.84 1.64 -1.71", "O -2.93 1.66 -1.70", "O -2.93 -1.66 -1.70", "O 0.07 3.31 -1.82", "O 0.07 -3.31 -1.82", "O 1.91 -3.28 0.41", "O 1.91 3.28 0.41", "O -3.84 0.00 0.39", "O 1.84 0.00 -3.63", "Ga 1.93 3.30 -1.53", "Ga 1.93 -3.30 -1.53", "Ga 0.05 0.00 -4.14", "Ga -3.85 0.00 -1.55", "O -0.83 -1.61 -3.75", "O -0.83 1.61 -3.75"], "highest_saddle": ["Be 0.00 0.00 0.00", "O -1.53 -0.19 0.44", "O 1.02 1.20 0.31", "O 0.81 -1.43 0.12", "O -0.63 1.20 -1.77", "Zn -1.82 -0.36 -1.70", "Ga 1.23 1.37 -1.77", "O 0.22 -0.34 2.53", "In -0.89 1.43 1.99", "In -0.82 -1.99 1.58", "In 2.15 -0.31 1.58", "Ga 1.12 -1.91 -1.75", "O 2.12 -0.28 -1.94", "O -0.76 -1.98 -2.03", "O -1.73 2.92 0.57", "Zn -1.66 2.88 -1.42", "In 2.10 2.99 1.41", "In -3.69 -0.30 1.39", "O 0.28 3.09 2.51", "O -1.75 -3.58 0.46", "O 3.97 -0.32 0.45", "O 2.09 3.00 -1.78", "O -2.92 1.31 2.59", "O -3.73 -0.33 -1.78", "O 1.12 1.37 -3.80", "O -2.74 -1.91 2.56", "O 3.04 1.37 2.58", "O -1.64 -0.30 -3.91", "Zn -1.73 -3.62 -1.53", "Zn 4.06 -0.31 -1.53", "O 0.25 -3.59 2.44", "O 2.02 -3.54 -1.71", "O 1.13 -1.96 -3.80", "O 3.02 -2.00 2.56", "Ga -0.70 1.31 -4.19"]}, "warnings_in_any_run_including_those_set_aside": {"cutoff_below_recommended": "The cutoff of 420 eV is below the recommended 500 eV.", "neb_end_point": "The last end point is at least 0.034 eV higher than another geometry on the same side of the energy maximum, so the barrier from this end point is underestimated.", "barrier_in_doubt": "The path is highest at an end point, so it has no barrier, to the accuracy of force_tolerance.", "lost_moment": "An atom or the cell lost its initial magnetic moment."}, "run_times": ["a first look at one charge, with several r²SCAN relaxations side by side, in our DFT code (85 atoms): 203 s on 16 vCPUs (AMD EPYC).", "a stretch of the search, which is many r²SCAN relaxations and elastic bands, in our DFT code, 4 runs (85 to 253 atoms): 365 to 6,342 s each on 16 vCPUs (AMD EPYC).", "r²SCAN single point, in our DFT code, 2 runs (85 atoms): 19 to 23 s each on 16 vCPUs (AMD EPYC).", "r²SCAN single point, at the higher cutoff and on the finer mesh, in our DFT code, 5 runs (253 atoms): 300 to 347 s each on 16 vCPUs (AMD EPYC, Intel Xeon).", "relaxations in r²SCAN and then in HSE06, in our DFT code, 2 runs (85 atoms): 73 s each on 16 vCPUs (AMD EPYC).", "elastic bands in r²SCAN and then in HSE06, with their ends' relaxations, in our DFT code, 3 runs (85 atoms): 300 to 516 s each on 16 vCPUs (AMD EPYC).", "HSE06 single point, in our DFT code (85 atoms): 60 s on 16 vCPUs (AMD EPYC).", "r²SCAN single points that test a closed shell against spin-polarised states, in our DFT code, 3 runs (85 to 253 atoms): 50 to 687 s each on 16 vCPUs (AMD EPYC, Intel Xeon)."]}